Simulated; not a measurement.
{"formula": "KBiCuBr5", "space_group": "C2/c", "property": "Bader charges", "method": {"name": "r²SCAN+rVV10, with Bader's analysis of the density", "program": "our DFT code", "known_error": "In our tests on over 100 crystals, our DFT code's and VASP's mean charges of an element differed by 0.01 e in the median, and by about 0.3 e at most, in perchlorates, where our DFT code's match a calculation with all the electrons."}, "notes": ["A Bader charge is not an oxidation state: in a salt it's usually smaller, and in an alloy it also counts how the atoms share the space.", "Our own script averages the atoms' charges, and gives any maximum of the density on a bond between two like atoms of a non-metal or metalloid to those atoms.", "The values leave out spin–orbit coupling.", "The remaining notes are on the crystal's structure and ground state.", "r²SCAN binds monovalent Cu in halides too weakly against divalent Cu and the metal, by 0.3 to 0.5 eV for each Cu atom in our tests against measurement. So it makes the real CuCl, CuBr and CuI unstable, and halides with less Cu too stable.", "r²SCAN+rVV10 puts Cu's and Ag's filled d levels too high, so such a compound's gap is typically 1 to 2 eV too narrow, and can close.", "With spin–orbit coupling a gap in r²SCAN+rVV10 is usually too narrow, so it needn't be nearer the real one than the gap without."], "values": {"mean_charges_e": {"K": 0.86, "Bi": 1.49, "Cu": 0.57, "Br": -0.59}, "mean_basin_volumes_Å3": {"K": 23.1, "Bi": 22.5, "Cu": 15.8, "Br": 39.4}}, "structure": {"cell": {"a": 9.005, "b": 12.245, "c": 10.171, "beta": 111.83}, "sites": [["K", "4e", 0, 0.3719, 0.25], ["Bi", "4a", 0, 0, 0], ["Cu", "4e", 0, 0.6879, 0.25], ["Br", "4e", 0, 0.1041, 0.25], ["Br", "8f", 0.1316, 0.2057, 0.6257], ["Br", "8f", 0.1796, 0.4219, 0.9474]], "relaxed_in": "r²SCAN+rVV10", "starting_structure": "a calculated one from the Alexandria database"}, "ground_state": {"method": "r²SCAN+rVV10", "program": "our DFT code", "energy_above_hull_meV_per_atom": 42, "magnetic_order": "none"}, "run_times": {"this_property": ["Our DFT code, r²SCAN+rVV10 single point with Bader charges (16 atoms, 84 k-points): 22 s on 16 vCPUs (Intel Xeon)."]}}